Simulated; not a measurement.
{"formula": "Ag2Sc2HfS6", "space_group": "P-31m", "property": "refractive index and optical absorption", "method": {"name": "r²SCAN by independent particles, moved to HSE06's gap, without excitons, local fields, phonons or spin–orbit coupling", "program": "dft", "known_error": "In our tests on 54 crystals with direct gaps over 1.2 eV, it missed the refractive index measured below the gap by 3% on average, while Abbe numbers were about a quarter too high, and absorption near the edge was often only half the measured."}, "notes": ["The onsets share the error of HSE06's gap. In our tests on nine compounds of Cu with an early transition metal, HSE06 was usually too wide, by 0.3 eV on average, and in two such oxides of Ag it was within 0.25.", "Coordinates of k are in the reciprocal axes of the conventional cell.", "The remaining notes are on the crystal's structure and ground state.", "r²SCAN puts Cu's and Ag's filled d levels too high, so such a compound's gap is typically 0.6 to 1.1 eV too narrow, and can close."], "caution": "Some of these results are doubtful; see the notes after them.", "structure": {"cell": {"a": 6.383, "c": 6.392}, "sites": [["Ag", "2c", "1/3", "2/3", 0], ["Sc", "2d", "1/3", "2/3", 0.5], ["Hf", "1b", 0, 0, 0.5], ["S", "6k", 0.3283, 0, 0.2735]], "relaxed_in": "r²SCAN", "starting_structure": "a calculated one from the Alexandria database"}, "values": {"refractive_index_at_long_wavelengths": 2.8, "electronic_permittivity": 7.86, "refractive_index_at_589_nm": 3.24, "refractive_index_at_589_nm_by_polarisation": {"across c": 3.22, "along c": 3.28}, "birefringence_at_long_wavelengths": 0.027, "birefringence_at_589_nm": 0.057, "abbe_number": null, "onset_of_direct_absorption_at_1_per_μm_eV": 2.32, "onset_above_band_gap_eV": 0.46, "onset_of_direct_absorption_at_10_per_μm_eV": 2.42, "direct_absorption_at_589_nm_per_μm": 0, "efficiency_of_an_ideal_solar_cell_0.5_μm_thick_by_direct_absorption_percent": 12.4}, "ground_state": {"method": "r²SCAN", "program": "dft", "energy_above_hull_meV_per_atom": 20, "magnetic_order": "none"}, "notes_on_the_results": {"notes": ["Every transition is moved up by 0.68 eV, which makes the least direct gap 2.29 eV, as in HSE06. The band gap in HSE06 is 1.86 eV, and without phonons nothing is absorbed between the two.", "The transition across r²SCAN's least direct gap, at a point near k = (0.4, 0.19, 0.2), is weak: its Kane energy 2|p|²/m is 0.10 eV, as a mean over polarisations (0.01 across c and 0.27 along c). The first transition at that point whose mean Kane energy is 1 eV or more lies 1.40 eV higher.", "The polarisations' onsets lie close together: their spread, from where one reaches 1 per μm to where all do, is 0.04 eV.", "Up to 9 eV, the mean ε₂, smoothed, has peaks of 8.7 at 3.7 eV and 8.6 at 5.9 eV.", "The mean index rises by 0.4532 from 656 to 486 nm, for an Abbe number of 5.0, which doesn't count, since the crystal absorbs at or near those wavelengths.", "Sunlight (AM1.5G) offers 18.1 mA/cm² above the band gap of 1.86 eV, of which a film 500 nm thick on a mirror, with no reflection at its front, absorbs 8.7. With only the radiative loss of a perfect absorber with that gap, a film's efficiency would be 12.4%. That counts only direct absorption. With so indirect a gap a real film also absorbs with a phonon's help, as silicon does, and could be far more efficient.", "The remaining notes are on the crystal's structure and ground state.", "The crystal's relaxation began in space group C2/m with 11 atoms in the primitive cell, and ended within 0.03 Å of the higher symmetry of space group P-31m."]}, "run_times": {"this_property": ["HSE06 single point with band energies (11 atoms, 81 k-points, bands at 8 k-points): 2.5 min on 16 vCPUs (Intel Xeon).", "r²SCAN single point with independent-particle optics, 2 runs (11 atoms, 72 k-points): 33 s (1 k-point for the optics, 34 empty bands) and 10 min (59 empty bands) on 4 vCPUs (Intel Xeon).", "Together these used 82 vCPU-minutes."]}}